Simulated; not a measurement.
{"formula": "V3Co", "space_group": "Pm-3n", "property": "barrier to an atom's migration", "of": {"atom": "V", "mechanism": "vacancy", "path": "the easiest that leads in all three directions"}, "method": {"name": "r²SCAN in a supercell, on paths from nudged elastic bands in the learned potential PET-MAD", "program": "The DFT code, with UPET 0.3.1 and ASE 3.30 for the paths"}, "notes": ["The barrier is the least energy, above the lowest form of one isolated vacancy, at which the hops that were found join into one network in three directions. The energy to make the vacancy, its binding to other defects, and zero-point motion are left out.", "The supercell has 64 atoms and repeats every 9.2 Å, with the crystal's lattice held. The vacancy is neutral, since the crystal is a metal.", "The potential's own values and the size corrections come from structures that the learned potential PET-MAD relaxed and DFT didn't. The potential was trained on r²SCAN.", "Only hops between V's own sites were tried, though in an alloy a path through another element's may be lower.", "Each energy has its own size correction, for the strain between the defect and its periodic copies, which the potential finds in a cell of 256 atoms.", "The search follows a limited number of forms and hops, and can miss a lower path.", "Fixed settings of the search for hops, unless a run says otherwise: BFGS relaxes the defect's forms to 0.015 eV/Å or for 150 steps, whichever comes first. A band starts with 5 to 9 images between its ends, and has springs of 1 eV/Å² and the improved tangent. FIRE moves it to 0.3 eV/Å or for 25 steps, and then, with its top image climbing and looser limits for the others, to 0.04 eV/Å or for 80 steps. A band that passes a resting place is split there. A top image that hasn't settled is then moved on its own, by BFGS. A hop is given up if its ends relax to other places, if over 0.12 eV/Å is left on its top image, or if an atom jumps over 2.2 Å between images. In a larger cell BFGS relaxes each form and saddle to 0.01 eV/Å or for 110 steps, with a saddle kept from moving along its band. Any band still running 120 minutes into the search is stopped, and so is any relaxation at 180 minutes.", "Fixed settings of DFT's correction of a hop: it takes up to 10 quasi-Newton steps, which start from the potential's force constants and move no atom over 0.2 Å. They end once the next is predicted to change the energy by under 0.02 eV, or 0.06 after the last that is allowed, and that change is added. A saddle whose first forces reach 0.15 eV/Å (rms) is also tested by a step off it."], "structure": {"cell": {"a": 4.616}, "sites": [["V", "6c", 0.25, 0, 0.5], ["Co", "2a", 0, 0, 0]], "relaxed_in": "r²SCAN", "starting_structure": "a calculated one from the Materials Project"}, "values": {"barrier_in_all_three_directions_eV": 1.95, "hops_calculated_in_DFT": [{"between": "two V sites", "length_Å": 2.83, "direction": "along ⟨211⟩", "saddle_above_the_lowest_form_eV": 1.95}], "neighbours_of_the_moving_atom": {"at_the_limiting_saddle": "2 Co at 2.25 Å and 3 V at 2.37 to 2.43 Å", "nearest_other_atom_there": "V at 2.95 Å", "nearest_Co_there_had_they_not_moved": "2.08 Å", "nearest_Co_when_it_is_on_its_lattice_site": "4 at 2.58 Å"}, "size_correction_in_the_barrier_eV": 0.1, "by_the_learned_potential_alone": {"barrier_in_all_three_directions_eV": 1.96, "energies_along_the_limiting_hop_without_size_correction_eV": [0.0, 0.46, 1.47, 1.86, 1.45, 0.43, 0.0], "limiting_hop_bows_by_Å": 0.2}}, "ground_state": {"method": "r²SCAN", "program": "dft", "energy_above_hull_meV_per_atom": 0, "magnetic_order": "none"}, "notes_on_the_results": {"notes": ["On the potential's vacancy and saddle, r²SCAN found forces of 0.14 eV/Å (rms). Relaxing them in r²SCAN moved atoms by up to 0.05 Å. That took 2 steps for the vacancy and 1 step for the saddle.", "The easiest path, which crosses the crystal along ⟨100⟩, or along a like direction in a separate row, takes 0.22 eV, by a calculation that rests partly on structures which only the potential relaxed.", "In the supercell the potential has 0.35 eV for the saddle that limits its own easiest path, and on the same structures, with no atom moved, a second potential, PET-OMat, has 0.23 eV."]}, "run_times": {"this_property": ["The learned potential PET-MAD, relaxations and nudged elastic bands for a vacancy's hops (63 atoms, at least 2 paths, minima and saddles relaxed again with 255 atoms): 90 s on 16 vCPUs (AMD EPYC).", "The learned potential PET-MAD, finite-difference Hessian to precondition DFT's steps, 2 runs (63 atoms): 53 to 75 s each on 4 vCPUs (AMD EPYC).", "r²SCAN single point, 6 runs (63 atoms, 5×5×5 k-mesh): 4.5 to 20 min each on 16 vCPUs, summing to 60 min.", "Together these used 17 vCPU-hours."]}}